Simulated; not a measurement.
{"formula": "YAgSe2", "space_group": "P2_12_12_1", "property": "band gap", "method": {"name": "HSE06, without phonons or spin–orbit coupling, but for the values that name the coupling", "program": "dft", "known_error": "In our tests on 80 compounds of Cu or Ag, HSE06 missed the measured gap by 0.35 eV on average, and was usually too narrow."}, "notes": ["The remaining notes are on the crystal's structure and ground state.", "A real form can lie above another if it is made at high pressure or temperature. DFT can also misrank two forms, as r²SCAN puts rutile above anatase, and hcp Co above bcc."], "structure": {"cell": {"a": 4.243, "b": 6.821, "c": 13.787}, "sites": [["Ag", "4a", 0.005, 0.2051, 0.3743], ["Y", "4a", 0.2302, 0.7055, 0.3725], ["Se", "4a", 0.2305, 0.5905, 0.7262], ["Se", "4a", 0.2349, 0.991, 0.5258]], "relaxed_in": "r²SCAN", "starting_structure": "a calculated one from the Materials Project"}, "values": {"band_gap_eV": 2.05, "gap_type": "direct", "valence_top_at": "Γ", "conduction_bottom_at": "Γ", "least_direct_gap_eV": 2.05, "band_gap_with_spin_orbit_eV": 2.05}, "ground_state": {"method": "r²SCAN", "program": "dft", "energy_above_hull_meV_per_atom": 10, "band_gap_eV": 1.57, "magnetic_order": "none"}, "notes_on_the_results": {"notes": ["Spin–orbit coupling doesn't change the gap in r²SCAN on this structure, and so is taken not to change HSE06's.", "The remaining notes are on the crystal's structure and ground state.", "The crystal lies 10 meV per atom above another structure of this formula, one built by analogy with a form of YAgTe₂, in space group P-42_1m."]}, "run_times": {"this_property": ["HSE06 single point with band energies (16 atoms, 24 k-points, bands at 2 k-points): 53 s on 16 vCPUs (AMD EPYC).", "r²SCAN+SOC single point with band energies (16 atoms, 24 k-points, with a search for the band edges over many further k-points): 2.2 min on 16 vCPUs (AMD EPYC).", "Together these used 49 vCPU-minutes.", "Of these, the runs added for a study of the band edges with spin–orbit coupling (methods run: r²SCAN+SOC) used 35 vCPU-minutes.", "A calculation may also rest on runs that weren't added for it."]}}